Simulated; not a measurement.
{"formula": "HfO2", "space_group": "Pbca", "property": "lattice thermal conductivity", "of": {"temperature_K": 600}, "method": {"name": "the phonons' Boltzmann equation with three-phonon, four-phonon and isotope scattering, and wave-like tunnelling between branches, on forces from r²SCAN", "program": "The DFT code, phono3py 4.13 and FourPhonon 1.3, with our own scripts for the force constants", "known_error": "In our test of r²SCAN near 300 K on 44 crystals that are bonded in three dimensions, it lay typically 13% above single crystals' measured values and 50% above polycrystals', and one in ten was off by a factor of 2."}, "notes": ["The conductivity is a mean over directions, for the perfect lattice as it is at 0 K, whether or not that survives to this temperature.", "The force constants were fitted to the forces in 58 randomly displaced supercells, with Born charges found by perturbation theory with r²SCAN.", "The strongest bonds set the cubic forces' share, which says little of a loosely held atom.", "The carriers' medians are weighted by the heat that each mode carries, and that of the free path needn't be the product of the other two. These medians follow whichever modes still carry the heat, so more scattering can raise them.", "Branches are counted from the lowest at each wavevector.", "The phonons' mesh has 315 wavevectors, and a listed mode's share of the heat is that of all its equivalent wavevectors together. The modes nearest Γ also stand for the longer waves that the mesh misses, so their shares, and those of the lowest frequencies, depend on the mesh.", "Tunnelling between branches is in the conductivity, and is left out of the shares of the heat and of the medians. Tunnelling isn't calculated again for any figure in grains, with one isotope or without four-phonon scattering.", "The grains' walls are taken to scatter every phonon.", "Wavevectors q are in the reciprocal axes of the conventional cell.", "The values leave out spin–orbit coupling.", "The remaining notes are on the crystal's structure and ground state.", "The measured crystal that matches it was made under high pressure, and may be only metastable at normal pressure.", "A real form can lie above another if it is made at high pressure or temperature. DFT can also misrank two forms, as r²SCAN puts rutile above anatase, and hcp Co above bcc.", "The gap in r²SCAN is typically 20 to 30% too narrow, by our tests."], "structure": {"cell": {"a": 5.063, "b": 10.012, "c": 5.23}, "sites": [["Hf", "8c", 0.2453, 0.1155, 0.0351], ["O", "8c", 0.0023, 0.0229, 0.7385], ["O", "8c", 0.1275, 0.7102, 0.3742]], "relaxed_in": "r²SCAN", "starting_structure": "a measured one from the Crystallography Open Database"}, "values": {"conductivity_W_per_m_K": 7.0, "conductivity_by_axis_W_per_m_K": {"a": 7.4, "b": 6.3, "c": 7.1}, "isotopically_pure_conductivity_W_per_m_K": 7.0, "conductivity_in_100_nm_grains_W_per_m_K": 5.0, "lattice_thermal_diffusivity_mm2_per_s": 2.0, "isochoric_heat_capacity_MJ_per_m3_K": 3.46, "heat_carriers": {"median_free_path_nm": 25, "median_speed_km_per_s": 3.0, "median_lifetime_ps": 8.2, "percent_of_heat_capacity_that_carries_half_the_heat": 0.83}, "frequency_below_which_heat_is_carried_cm-1": {"50%": 71, "90%": 219}, "percent_of_heat_by_frequency_cm-1": {"0 to 50": 33, "50 to 100": 34, "100 to 150": 13, "150 to 200": 9, "200 to 250": 2, "250 to 300": 2, "300 to 350": 1, "350 to 400": 2, "over 400": 5}, "percent_of_heat_by_branch": {"1": 19, "2": 22, "3": 20, "4": 3, "5": 5, "6": 1, "7 to 72": 30}, "modes_that_carry_the_most_heat": [{"branch": 3, "at": "q = (0, 1/5, 0)", "equivalent_wavevectors": 2, "frequency_cm-1": 40, "speed_km_per_s": 5.9, "lifetime_ps": 47, "percent_of_heat": 4.0}, {"branch": 3, "at": "q = (1/9, 0, 0)", "equivalent_wavevectors": 2, "frequency_cm-1": 45, "speed_km_per_s": 6.0, "lifetime_ps": 36, "percent_of_heat": 3.6}, {"branch": 2, "at": "q = (1/9, 1/5, 0)", "equivalent_wavevectors": 4, "frequency_cm-1": 34, "speed_km_per_s": 3.2, "lifetime_ps": 60, "percent_of_heat": 3.0}, {"branch": 3, "at": "q = (0, 0, 1/7)", "equivalent_wavevectors": 2, "frequency_cm-1": 60, "speed_km_per_s": 6.3, "lifetime_ps": 19, "percent_of_heat": 2.8}, {"branch": 2, "at": "q = (1/9, 0, 1/7)", "equivalent_wavevectors": 4, "frequency_cm-1": 42, "speed_km_per_s": 3.4, "lifetime_ps": 39, "percent_of_heat": 2.4}, {"branch": 2, "at": "q = (1/9, 1/5, 1/7)", "equivalent_wavevectors": 8, "frequency_cm-1": 47, "speed_km_per_s": 3.2, "lifetime_ps": 24, "percent_of_heat": 2.3}, {"branch": 3, "at": "q = (1/9, 1/5, 0)", "equivalent_wavevectors": 4, "frequency_cm-1": 57, "speed_km_per_s": 5.5, "lifetime_ps": 14, "percent_of_heat": 2.1}, {"branch": 1, "at": "q = (1/9, 1/5, 1/7)", "equivalent_wavevectors": 8, "frequency_cm-1": 43, "speed_km_per_s": 3.0, "lifetime_ps": 24, "percent_of_heat": 2.0}], "heat_capacity_weighted_anharmonic_linewidth_percent_of_frequency": 3.2, "cubic_forces_at_classical_thermal_displacements_percent_of_harmonic": 17, "four_phonon_percent_of_heat_carrying_phonons_scattering": 5, "tunnelling_percent_of_conductivity": 11}, "ground_state": {"method": "r²SCAN", "program": "dft", "energy_above_hull_meV_per_atom": 15, "magnetic_order": "none"}, "notes_on_the_results": {"notes": ["The conductivity would be 5% higher without four-phonon scattering, and unchanged in the relaxation-time approximation.", "Our own correction for the longest sound waves, which phono3py's mesh samples poorly, gives 13% of the conductivity.", "A separate calculation of its harmonic spectrum, by frozen waves, found no imaginary mode at its own wavevectors.", "The remaining notes are on the crystal's structure and ground state.", "The crystal lies 15 meV per atom above another structure of this formula, a measured one (COD 1528988) in space group P2_1/c."]}, "run_times": {"this_property": ["Drawing of randomly displaced supercells: 2 s on 4 vCPUs (Intel Xeon).", "r²SCAN single point, 62 runs: from 14 s (96 atoms, 4 k-points) to 73 s (120 atoms, 2×2×2 k-mesh) on 16 vCPUs, summing to 32 min.", "r²SCAN DFPT permittivity and Born charges with their ground state (24 atoms, 48 k-points, further k-points of its own for the field's response): 28 s on 16 vCPUs (AMD EPYC).", "phono3py and FourPhonon, phonon Boltzmann transport with three-phonon scattering and randomly sampled four-phonon processes, after a fit of force constants to given forces (24 atoms, 315 three-phonon q-points): 5.6 min on 16 vCPUs (AMD EPYC).", "Together these used 10 vCPU-hours."]}}